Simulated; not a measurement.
{"material": "Hf₂Au on Ga₂AsP(001)", "family": "metallic compounds on III–V and II–VI semiconductors", "design": {"semiconductor": "Ga2AsP", "face": "(001)", "contact": "Hf2Au"}, "name": "Hf₂Au on Ga₂AsP(001)", "semiconductor": "Ga2AsP", "semiconductor_face": "(001)", "contact": "Hf2Au", "contact_structure": "relaxed from COD 1510176", "contact_space_group": "I4/mmm", "spin": "none, so any magnetic order is left out", "terminating_element": null, "segregated_element": null, "method": "Periodic cells of alternating semiconductor and contact, each with two interfaces and its own orientation of the contact, which takes the strain. The learned potential PET-MAD chose each cell's endings and arrangement. Our DFT code then relaxed all but the semiconductor's middle in r²SCAN (PAW, 480 eV). A barrier joins r²SCAN's Fermi level to the bulk's HSE06 band edges through the electrostatic potential in that middle, with spin–orbit coupling in the valence edge. It and the interface energy are means of the cell's two interfaces. The interface energy is against the bulk semiconductor and the strained contact, whose strain energy is the learned potential's, at the chemical potentials given, which are in the middle of any range that is left free, and against the pure element for any added atoms. That with no reservoir has each cell at the potentials that favour it least, of those that the two crystals allow with the difference between the two mixed elements held as given. A relaxation has settled once its forces are under 0.12 eV/Å and the next step promises under 0.03 eV, or once they are under 0.35 eV/Å and two steps have gained under 0.03 eV.", "check_against_measurements": {"summary": "This method failed its comparison with measurements on such contacts. Against 47 published barriers of cleanly laid contacts on III–V crystals, nearly all pure metals and two on an antimony-covered face, it was 0.30 eV off (root mean square), and 0.19 eV too low on average. The difference between two contacts on one crystal was 0.22 eV off, which is worse than the 0.17 eV of predicting none, though the difference between two semiconductors under one metal did beat that. These compounds, the ordered alloys and interface energies are unchecked. So these values are this method's, and aren't known to be a real contact's.", "properties": {}}, "notes": ["with one cell, the barrier is that of the arrangement found, and another search could give a different one", "arsenic's chemical potential is against its layers as r²SCAN relaxed them, which lie much further apart than in grey arsenic", "every interface is clean and at 0 K; the search lets the outer 3 to 4 Å of each crystal mix, which for a reactive metal can take up most or all of the contact, as that may be only 11 Å thick", "the search is short and can miss the lowest arrangement, and the barriers have no image lowering or band bending", "the k-mesh is shifted to leave out the zone's centre, so states at a band's very edge aren't sampled; a negative barrier means that the Fermi level lies in the band, and its size is rough", "VASP supplied the band edges' small steps from the k-mesh to the true extrema, and the spin–orbit shift", "the two mixed elements' chemical potentials differ as the energies of formation of GaAs and GaP do, or as nearly as the contact allows", "Ga₂AsP is an ordered crystal, which stands for the alloy with equal parts"], "caution": "Some of these results are doubtful; see the notes after them.", "electron_barrier_eV": 0.68, "hole_barrier_eV": 1.13, "hse06_band_gap_eV": 1.81, "interface_energy_J_per_m2": 0.37, "interface_energy_with_no_reservoir_J_per_m2": 0.76, "values_are": "means over the cells", "cells_without_a_result": 0, "barrier_standard_error_eV": 0.14, "barrier_standard_error_is": "from the 0.14 eV by which such a contact's cells usually scatter", "chemical_potentials_against_the_elements_eV": {"Ga": -0.44, "As": -0.44, "P": -0.59, "Hf": -0.35, "Au": -0.69}, "cells": [{"contact_face": "(001)", "contact_strains_percent": [-3.7, -3.8], "area_angstrom2": 77.2, "formula": "As25Au24Ga45Hf50P27", "electron_barrier_eV": 0.68, "hole_barrier_eV": 1.13, "interface_energy_J_per_m2": 0.37, "k_mesh": [4, 4, 1], "largest_force_eV_per_angstrom": 0.091, "relaxation_settled": true, "thickest_mixed_layer_angstrom": 1.0, "contact_atoms": 74, "contact_atoms_over_3.6_angstrom_from_the_semiconductors": 50, "structure_from_the_learned_potential": {"lattice_angstrom": [[-7.861, 3.931, 0.0], [-3.93, -7.861, 0.0], [-3.107, -2.895, 45.494]], "species": ["Au", "Au", "Au", "Au", "Au", "Au", "Au", "Au", "Hf", "Hf", "Hf", "Hf", "Hf", "Hf", "Hf", "Hf", "P", "P", "P", "P", "P", "P", "Hf", "Ga", "Ga", "Ga", "Ga", "Ga", "As", "As", "As", "As", "As", "Ga", "Ga", "Ga", "Ga", "Ga", "P", "P", "P", "P", "P", "Ga", "Ga", "Ga", "Ga", "Ga", "As", "As", "As", "As", "As", "Ga", "Ga", "Ga", "Ga", "Ga", "P", "P", "P", "P", "P", "Ga", "Ga", "Ga", "Ga", "Ga", "As", "As", "As", "As", "As", "Ga", "Ga", "Ga", "Ga", "Ga", "P", "P", "P", "P", "P", "Ga", "Ga", "Ga", "Ga", "Ga", "As", "As", "As", "As", "As", "Ga", "Ga", "Ga", "Ga", "Ga", "P", "P", "P", "P", "P", "Ga", "Ga", "Ga", "Ga", "Ga", "Hf", "As", "As", "As", "As", "As", "P", "Hf", "Hf", "Hf", "Hf", "Hf", "Hf", "Hf", "Hf", "Au", "Au", "Au", "Au", "Au", "Au", "Au", "Au", "Hf", "Hf", "Hf", "Hf", "Hf", "Hf", "Hf", "Hf", "Hf", "Hf", "Hf", "Hf", "Hf", "Hf", "Hf", "Hf", "Au", "Au", "Au", "Au", "Au", "Au", "Au", "Au", "Hf", "Hf", "Hf", "Hf", "Hf", "Hf", "Hf", "Hf", "Hf", "Hf", "Hf", "Hf", "Hf", "Hf", "Hf", "Hf"], "cartesian_positions_angstrom": [[-1.833, -1.982, -16.755], [-6.678, 2.879, -16.626], [-4.896, -2.953, -16.604], [-8.568, -1.081, -16.582], [-3.832, -5.972, -16.533], [-7.719, -3.981, -16.545], [-5.76, -0.039, -16.514], [-2.921, 0.992, -16.5], [-2.793, -3.891, -14.953], [-0.882, -0.165, -14.824], [-9.669, -2.888, -14.549], [-7.758, 0.911, -14.491], [-3.804, -0.959, -14.464], [-5.772, -5.083, -14.468], [-4.942, 1.968, -14.445], [-6.619, -2.014, -14.402], [-4.418, -3.19, -13.177], [-7.721, -3.983, -13.16], [-6.968, 3.114, -13.14], [-9.251, -0.803, -12.987], [-5.798, -0.018, -12.856], [-2.173, 0.523, -12.697], [-2.072, -2.25, -12.233], [-7.664, -0.116, -11.312], [-4.043, 0.134, -11.25], [-0.156, 0.028, -11.226], [-4.756, -3.883, -10.952], [-7.204, -3.923, -10.912], [-7.985, 1.91, -9.845], [-3.842, -1.898, -9.81], [-3.908, -5.881, -9.824], [-7.819, -1.935, -9.714], [-3.958, 1.979, -9.699], [-5.866, -5.967, -8.316], [-9.824, -1.957, -8.335], [-5.943, 1.975, -8.329], [-5.872, -1.916, -8.286], [-1.969, -1.992, -8.242], [-9.847, -3.925, -6.992], [-1.978, -3.959, -6.954], [-5.875, -3.94, -7.004], [-5.894, 0.032, -6.958], [-1.955, -0.024, -6.938], [-7.861, -3.931, -5.61], [-7.861, 0.0, -5.61], [-3.93, -3.931, -5.61], [-3.93, 0.0, -5.61], [0.0, 0.0, -5.61], [-7.861, -1.965, -4.171], [-7.861, 1.965, -4.171], [-3.93, -1.965, -4.171], [-3.93, 1.965, -4.171], [-3.93, -5.896, -4.171], [-9.826, -1.965, -2.731], [-1.965, -1.965, -2.731], [-5.896, -1.965, -2.731], [-5.896, 1.965, -2.731], [-5.896, -5.896, -2.731], [-9.826, -3.931, -1.39], [-1.965, -3.931, -1.39], [-5.896, -3.931, -1.39], [-5.896, 0.0, -1.39], [-1.965, 0.0, -1.39], [-7.861, -3.931, -0.048], [-7.861, 0.0, -0.048], [-3.93, -3.931, -0.048], [-3.93, 0.0, -0.048], [0.0, 0.0, -0.048], [-7.861, -1.965, 1.39], [-7.861, 1.965, 1.39], [-3.93, -1.965, 1.39], [-3.93, 1.965, 1.39], [-3.93, -5.896, 1.39], [-9.826, -1.965, 2.83], [-1.965, -1.965, 2.83], [-5.896, -1.965, 2.83], [-5.896, 1.965, 2.83], [-5.896, -5.896, 2.83], [-9.826, -3.931, 4.172], [-1.965, -3.931, 4.172], [-5.896, -3.931, 4.172], [-5.896, 0.0, 4.172], [-1.965, 0.0, 4.172], [-7.861, -3.931, 5.513], [-7.861, 0.0, 5.513], [-3.93, -3.931, 5.513], [-3.93, 0.0, 5.513], [0.0, 0.0, 5.513], [-7.836, -1.954, 6.932], [-7.869, 1.943, 6.986], [-3.915, -1.983, 6.957], [-3.966, 1.965, 6.948], [-3.918, -5.872, 6.996], [-5.881, -1.976, 8.355], [-5.949, -5.846, 8.366], [-9.752, -1.93, 8.39], [-5.904, 1.919, 8.414], [-1.977, -1.983, 8.419], [-1.984, 0.036, 9.658], [-9.82, -3.956, 9.669], [-1.969, -3.921, 9.834], [-5.864, -0.126, 9.852], [-5.961, -3.826, 9.844], [-3.932, -7.239, 10.752], [-3.973, -4.791, 10.81], [-3.811, 0.122, 11.11], [-8.002, -4.038, 11.137], [-7.904, -0.171, 11.153], [-5.84, -1.965, 12.317], [-8.622, -2.265, 12.766], [-4.006, 1.978, 12.778], [-3.161, -1.402, 12.968], [-3.93, -7.838, 13.069], [-4.721, -4.499, 13.112], [-7.105, 0.666, 13.209], [-5.946, -6.777, 14.467], [-5.962, 2.826, 14.527], [-6.981, -3.914, 14.548], [-4.961, 0.018, 14.618], [-1.051, -1.959, 14.625], [-10.765, -1.954, 14.633], [-7.802, -1.023, 14.98], [-4.058, -2.848, 15.009], [-3.957, 1.981, 16.594], [-0.038, 0.019, 16.619], [-8.933, -3.063, 16.623], [-2.002, -3.912, 16.631], [-2.911, -0.84, 16.66], [-4.997, -4.983, 16.661], [-6.888, 1.067, 16.727], [-5.953, -1.972, 16.876], [-5.93, 2.97, 18.691], [-6.935, -3.947, 18.678], [-7.937, -0.971, 18.702], [-4.93, 0.032, 18.666], [-1.997, 1.0, 18.698], [-2.981, -5.887, 18.661], [-3.935, -2.947, 18.695], [-1.026, -1.946, 18.671], [-6.914, 0.993, 20.795], [-3.968, 1.975, 20.817], [-8.882, -2.937, 20.816], [-5.931, -1.953, 20.786], [-2.984, -0.971, 20.808], [-0.033, 0.013, 20.806], [-4.945, -4.898, 20.799], [-2.002, -3.919, 20.816], [-7.89, -0.967, 22.794], [-4.952, 0.008, 22.793], [-5.932, 2.957, 22.799], [-6.902, -3.918, 22.793], [-3.97, -2.939, 22.796], [-1.014, -1.955, 22.793], [-1.994, 1.001, 22.787], [-2.989, -5.877, 22.8], [-6.912, 0.993, 24.789], [-3.956, 1.973, 24.788], [-8.874, -2.934, 24.776], [-5.929, -1.955, 24.78], [-2.977, -0.969, 24.774], [-0.036, 0.013, 24.788], [-4.947, -4.904, 24.807], [-1.997, -3.917, 24.795], [-7.876, -0.978, 26.906], [-4.946, 0.002, 26.924], [-5.925, 2.957, 26.882], [-6.93, -3.905, 26.927], [-3.966, -2.901, 26.889], [-1.013, -1.95, 26.931], [-2.005, 0.963, 26.904], [-2.958, -5.895, 26.922]]}, "structure_relaxed_in_r2scan": {"lattice_angstrom": [[-7.861, 3.931, 0.0], [-3.93, -7.861, 0.0], [-3.124, -2.892, 45.486]], "species": ["Au", "Au", "Au", "Au", "Au", "Au", "Au", "Au", "Hf", "Hf", "Hf", "Hf", "Hf", "Hf", "Hf", "Hf", "P", "P", "P", "P", "P", "P", "Hf", "Ga", "Ga", "Ga", "Ga", "Ga", "As", "As", "As", "As", "As", "Ga", "Ga", "Ga", "Ga", "Ga", "P", "P", "P", "P", "P", "Ga", "Ga", "Ga", "Ga", "Ga", "As", "As", "As", "As", "As", "Ga", "Ga", "Ga", "Ga", "Ga", "P", "P", "P", "P", "P", "Ga", "Ga", "Ga", "Ga", "Ga", "As", "As", "As", "As", "As", "Ga", "Ga", "Ga", "Ga", "Ga", "P", "P", "P", "P", "P", "Ga", "Ga", "Ga", "Ga", "Ga", "As", "As", "As", "As", "As", "Ga", "Ga", "Ga", "Ga", "Ga", "P", "P", "P", "P", "P", "Ga", "Ga", "Ga", "Ga", "Ga", "Hf", "As", "As", "As", "As", "As", "P", "Hf", "Hf", "Hf", "Hf", "Hf", "Hf", "Hf", "Hf", "Au", "Au", "Au", "Au", "Au", "Au", "Au", "Au", "Hf", "Hf", "Hf", "Hf", "Hf", "Hf", "Hf", "Hf", "Hf", "Hf", "Hf", "Hf", "Hf", "Hf", "Hf", "Hf", "Au", "Au", "Au", "Au", "Au", "Au", "Au", "Au", "Hf", "Hf", "Hf", "Hf", "Hf", "Hf", "Hf", "Hf", "Hf", "Hf", "Hf", "Hf", "Hf", "Hf", "Hf", "Hf"], "cartesian_positions_angstrom": [[-1.815, -1.967, -16.789], [-6.669, 2.893, -16.62], [-4.886, -3.014, -16.599], [-8.578, -1.103, -16.535], [-3.825, -5.985, -16.396], [-7.729, -3.989, -16.557], [-5.747, -0.044, -16.462], [-2.932, 1.011, -16.452], [-2.763, -3.831, -14.939], [-0.892, -0.216, -14.814], [-9.651, -2.824, -14.451], [-7.786, 0.875, -14.433], [-3.76, -0.938, -14.421], [-5.763, -5.147, -14.434], [-5.003, 1.951, -14.377], [-6.534, -2.029, -14.395], [-4.454, -3.176, -13.179], [-7.704, -3.983, -13.188], [-6.981, 3.083, -13.151], [-9.432, -0.791, -12.865], [-5.795, -0.043, -12.865], [-2.133, 0.524, -12.661], [-2.153, -2.317, -12.139], [-7.69, -0.033, -11.36], [-4.037, 0.078, -11.281], [-0.19, -0.014, -11.229], [-4.717, -3.881, -10.936], [-7.179, -3.928, -10.921], [-7.963, 1.912, -9.771], [-3.863, -1.9, -9.738], [-3.907, -5.902, -9.817], [-7.812, -1.9, -9.761], [-3.961, 1.952, -9.721], [-5.873, -5.969, -8.32], [-9.811, -1.953, -8.356], [-5.92, 1.991, -8.316], [-5.903, -1.908, -8.279], [-1.963, -1.995, -8.218], [-9.836, -3.91, -6.98], [-1.973, -3.967, -6.941], [-5.882, -3.941, -6.992], [-5.899, 0.04, -6.943], [-1.959, -0.016, -6.923], [-7.861, -3.931, -5.61], [-7.861, 0.0, -5.61], [-3.93, -3.931, -5.61], [-3.93, 0.0, -5.61], [0.0, 0.0, -5.61], [-7.861, -1.965, -4.171], [-7.861, 1.965, -4.171], [-3.93, -1.965, -4.171], [-3.93, 1.965, -4.171], [-3.93, -5.896, -4.171], [-9.826, -1.965, -2.731], [-1.965, -1.965, -2.731], [-5.896, -1.965, -2.731], [-5.896, 1.965, -2.731], [-5.896, -5.896, -2.731], [-9.826, -3.931, -1.39], [-1.965, -3.931, -1.39], [-5.896, -3.931, -1.39], [-5.896, 0.0, -1.39], [-1.965, 0.0, -1.39], [-7.861, -3.931, -0.048], [-7.861, 0.0, -0.048], [-3.93, -3.931, -0.048], [-3.93, 0.0, -0.048], [0.0, 0.0, -0.048], [-7.861, -1.965, 1.39], [-7.861, 1.965, 1.39], [-3.93, -1.965, 1.39], [-3.93, 1.965, 1.39], [-3.93, -5.896, 1.39], [-9.826, -1.965, 2.83], [-1.965, -1.965, 2.83], [-5.896, -1.965, 2.83], [-5.896, 1.965, 2.83], [-5.896, -5.896, 2.83], [-9.826, -3.931, 4.172], [-1.965, -3.931, 4.172], [-5.896, -3.931, 4.172], [-5.896, 0.0, 4.172], [-1.965, 0.0, 4.172], [-7.861, -3.931, 5.513], [-7.861, 0.0, 5.513], [-3.93, -3.931, 5.513], [-3.93, 0.0, 5.513], [0.0, 0.0, 5.513], [-7.832, -1.955, 6.919], [-7.861, 1.947, 6.974], [-3.898, -1.978, 6.94], [-3.984, 1.961, 6.921], [-3.909, -5.877, 6.977], [-5.867, -1.978, 8.342], [-5.963, -5.862, 8.325], [-9.744, -1.935, 8.398], [-5.904, 1.941, 8.431], [-1.962, -1.983, 8.418], [-1.976, 0.041, 9.631], [-9.776, -3.937, 9.693], [-1.959, -3.91, 9.83], [-5.86, -0.111, 9.79], [-5.961, -3.881, 9.733], [-3.921, -7.206, 10.737], [-4.0, -4.73, 10.798], [-3.816, 0.088, 11.081], [-7.918, -3.995, 11.171], [-7.882, -0.205, 11.161], [-5.882, -1.875, 12.388], [-8.665, -2.237, 12.795], [-4.006, 1.947, 12.696], [-3.204, -1.321, 13.055], [-3.924, -7.826, 13.046], [-4.696, -4.444, 13.12], [-7.048, 0.621, 13.263], [-5.965, -6.778, 14.428], [-5.938, 2.825, 14.47], [-6.993, -3.963, 14.514], [-4.949, 0.066, 14.766], [-1.012, -1.975, 14.614], [-10.795, -1.936, 14.671], [-7.746, -1.113, 15.026], [-4.142, -2.784, 15.068], [-3.928, 2.007, 16.57], [-0.03, 0.019, 16.595], [-8.972, -3.092, 16.628], [-2.003, -3.903, 16.523], [-2.838, -0.829, 16.649], [-4.975, -4.984, 16.68], [-6.924, 1.088, 16.753], [-5.998, -2.02, 17.005], [-5.94, 2.965, 18.706], [-6.95, -3.971, 18.723], [-7.963, -0.964, 18.718], [-4.929, 0.03, 18.667], [-1.993, 0.988, 18.694], [-2.98, -5.89, 18.682], [-3.919, -2.962, 18.706], [-1.034, -1.951, 18.692], [-6.918, 0.978, 20.819], [-3.979, 1.956, 20.858], [-8.883, -2.939, 20.846], [-5.931, -1.954, 20.79], [-2.999, -0.978, 20.83], [-0.04, 0.006, 20.825], [-4.95, -4.9, 20.828], [-2.009, -3.922, 20.856], [-7.894, -0.97, 22.84], [-4.97, 0.002, 22.839], [-5.944, 2.948, 22.81], [-6.904, -3.928, 22.812], [-3.984, -2.945, 22.828], [-1.01, -1.959, 22.815], [-1.992, 0.997, 22.789], [-2.996, -5.886, 22.822], [-6.92, 0.998, 24.835], [-3.968, 1.976, 24.812], [-8.89, -2.943, 24.796], [-5.942, -1.963, 24.787], [-2.976, -0.969, 24.774], [-0.035, 0.007, 24.816], [-4.951, -4.916, 24.819], [-2.0, -3.922, 24.819], [-7.887, -0.984, 26.95], [-4.94, -0.02, 26.947], [-5.929, 2.951, 26.953], [-6.931, -3.908, 26.94], [-3.971, -2.892, 26.894], [-1.039, -1.941, 26.978], [-2.018, 0.956, 26.915], [-2.97, -5.899, 26.96]]}}], "notes_on_the_results": {"notes": ["in cell 1 the two interfaces together are rich in the semiconductor's anions, as the search could choose among a face's endings and add atoms; a real contact with fewer to draw on could have another barrier", "the search could add or remove atoms at the chemical potentials given, as if from a reservoir, and the interface energy includes what that gained; had the two crystals been their only source, with pure elements left over or the alloy's proportions shifted, the same cells would give 0.76 J/m², or less if those elements reacted in turn", "along (001) this ordered alloy is a stack of pure planes, and the search tried only three of each face's four endings, so which parent compound's layer meets the contact, and a surplus of up to a plane, may come from that limit or from only a slight preference"]}, "run_times": ["structure search with the learned potential PET-MAD (171 atoms): 510 s on 16 vCPUs (Intel Xeon).", "r²SCAN relaxation in our DFT code (171 atoms): 606 s on 16 vCPUs (AMD EPYC).", "r²SCAN single point in our DFT code (171 atoms): 1,065 s on 60 vCPUs (AMD EPYC)."]}